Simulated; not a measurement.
{"formula": "C48H26S2", "space_group": "C2", "property": "electric field gradients and quadrupole couplings", "method": {"name": "r²SCAN+rVV10", "program": "dft", "known_error": "In our tests on 74 crystals, 83 quadrupole couplings of various elements lay typically 10% from the measured ones, and within 25% four times in five, though small ones can be far off."}, "notes": ["The gradients are for atoms at rest. Vzz is the tensor's principal value of largest size. A coupling is the size of eQVzz/h, for the isotope's tabulated quadrupole moment Q (Stone, IAEA, INDC(NDS)-0833, 2021). A site's number counts its element's sites in the structure's order.", "Our tests had no ²H. Where water or a CH₃, NH₃ or NH₄ group turns, a measured coupling is an average, and can be far smaller.", "The remaining notes are on the crystal's structure and ground state.", "In a crystal of molecules, the gap in r²SCAN+rVV10 was typically 35 to 45% narrower than by G₀W₀ in our tests."], "caution": "Some of these results are doubtful; see the notes after them.", "values": {"sites": {"C1": {"Vzz_1e21_V_per_m2": -1.47, "asymmetry": 0.9}, "C2": {"Vzz_1e21_V_per_m2": 1.75, "asymmetry": 0.96}, "C3": {"Vzz_1e21_V_per_m2": 2.11, "asymmetry": 0.34}, "C4": {"Vzz_1e21_V_per_m2": 2.0, "asymmetry": 0.42}, "C5": {"Vzz_1e21_V_per_m2": 3.17, "asymmetry": 0.07}, "C6": {"Vzz_1e21_V_per_m2": 3.0, "asymmetry": 0.16}, "C7": {"Vzz_1e21_V_per_m2": 2.47, "asymmetry": 0.49}, "C8": {"Vzz_1e21_V_per_m2": -1.77, "asymmetry": 0.22}, "C9": {"Vzz_1e21_V_per_m2": -2.25, "asymmetry": 0.28}, "C10": {"Vzz_1e21_V_per_m2": 3.19, "asymmetry": 0.01}, "C11": {"Vzz_1e21_V_per_m2": 2.1, "asymmetry": 0.39}, "C12": {"Vzz_1e21_V_per_m2": 2.66, "asymmetry": 0.21}, "C13": {"Vzz_1e21_V_per_m2": 2.72, "asymmetry": 0.26}, "C14": {"Vzz_1e21_V_per_m2": 2.96, "asymmetry": 0.19}, "C15": {"Vzz_1e21_V_per_m2": 3.07, "asymmetry": 0.23}, "C16": {"Vzz_1e21_V_per_m2": 2.78, "asymmetry": 0.29}, "C17": {"Vzz_1e21_V_per_m2": -2.28, "asymmetry": 0.33}, "C18": {"Vzz_1e21_V_per_m2": 3.02, "asymmetry": 0.23}, "C19": {"Vzz_1e21_V_per_m2": -1.93, "asymmetry": 0.21}, "C20": {"Vzz_1e21_V_per_m2": -1.49, "asymmetry": 0.69}, "C21": {"Vzz_1e21_V_per_m2": 2.83, "asymmetry": 0.27}, "C22": {"Vzz_1e21_V_per_m2": 2.83, "asymmetry": 0.11}, "C23": {"Vzz_1e21_V_per_m2": 3.01, "asymmetry": 0.19}, "C24": {"Vzz_1e21_V_per_m2": -1.96, "asymmetry": 0.94}, "H1": {"Vzz_1e21_V_per_m2": 2.91, "asymmetry": 0.06, "isotope": "2H", "quadrupole_coupling_size_MHz": 0.201, "highest_NQR_line_MHz": 0.154}, "H2": {"Vzz_1e21_V_per_m2": 2.85, "asymmetry": 0.06, "isotope": "2H", "quadrupole_coupling_size_MHz": 0.197, "highest_NQR_line_MHz": 0.151}, "H3": {"Vzz_1e21_V_per_m2": 2.93, "asymmetry": 0.07, "isotope": "2H", "quadrupole_coupling_size_MHz": 0.202, "highest_NQR_line_MHz": 0.155}, "H4": {"Vzz_1e21_V_per_m2": 2.9, "asymmetry": 0.07, "isotope": "2H", "quadrupole_coupling_size_MHz": 0.2, "highest_NQR_line_MHz": 0.154}, "H5": {"Vzz_1e21_V_per_m2": 2.88, "asymmetry": 0.07, "isotope": "2H", "quadrupole_coupling_size_MHz": 0.199, "highest_NQR_line_MHz": 0.153}, "H6": {"Vzz_1e21_V_per_m2": 2.89, "asymmetry": 0.06, "isotope": "2H", "quadrupole_coupling_size_MHz": 0.2, "highest_NQR_line_MHz": 0.153}, "H7": {"Vzz_1e21_V_per_m2": 2.88, "asymmetry": 0.06, "isotope": "2H", "quadrupole_coupling_size_MHz": 0.199, "highest_NQR_line_MHz": 0.153}, "H8": {"Vzz_1e21_V_per_m2": 2.85, "asymmetry": 0.07, "isotope": "2H", "quadrupole_coupling_size_MHz": 0.197, "highest_NQR_line_MHz": 0.151}, "H9": {"Vzz_1e21_V_per_m2": 2.91, "asymmetry": 0.07, "isotope": "2H", "quadrupole_coupling_size_MHz": 0.201, "highest_NQR_line_MHz": 0.154}, "H10": {"Vzz_1e21_V_per_m2": 2.9, "asymmetry": 0.06, "isotope": "2H", "quadrupole_coupling_size_MHz": 0.2, "highest_NQR_line_MHz": 0.153}, "H11": {"Vzz_1e21_V_per_m2": 2.88, "asymmetry": 0.06, "isotope": "2H", "quadrupole_coupling_size_MHz": 0.199, "highest_NQR_line_MHz": 0.153}, "H12": {"Vzz_1e21_V_per_m2": 2.82, "asymmetry": 0.07, "isotope": "2H", "quadrupole_coupling_size_MHz": 0.195, "highest_NQR_line_MHz": 0.15}, "H13": {"Vzz_1e21_V_per_m2": 2.86, "asymmetry": 0.07, "isotope": "2H", "quadrupole_coupling_size_MHz": 0.198, "highest_NQR_line_MHz": 0.152}, "S": {"Vzz_1e21_V_per_m2": 17.0, "asymmetry": 0.63, "Vzz_axis": "at 44° to its shortest bond (to C)", "isotope": "33S", "quadrupole_coupling_size_MHz": 28.5, "highest_NQR_line_MHz": 15.2}}}, "structure": {"cell": {"a": 12.089, "b": 12.427, "c": 11.379, "beta": 101.65}, "sites": [["C", "4c", 0.0017, 0, 0.2299], ["C", "4c", 0.0096, 0.3091, 0.3486], ["C", "4c", 0.0186, 0.9492, 0.3405], ["C", "4c", 0.039, 0.2528, 0.4571], ["C", "4c", 0.0396, 0.7108, 0.8586], ["C", "4c", 0.0573, 0.6002, 0.8633], ["C", "4c", 0.0852, 0.3131, 0.2676], ["C", "4c", 0.0969, 0.0447, 0.8375], ["C", "4c", 0.0961, 0.361, 0.6791], ["C", "4c", 0.1127, 0.7779, 0.9362], ["C", "4c", 0.1285, 0.9097, 0.3778], ["C", "4c", 0.145, 0.199, 0.4844], ["C", "4c", 0.1475, 0.5566, 0.9441], ["C", "4c", 0.1437, 0.5947, 0.463], ["C", "4c", 0.1789, 0.1393, 0.5913], ["C", "4c", 0.1739, 0.6518, 0.5681], ["C", "4c", 0.1816, 0.081, 0.901], ["C", "4c", 0.1877, 0.2629, 0.2943], ["C", "4c", 0.1914, 0.397, 0.6946], ["C", "4c", 0.197, 0.9293, 0.2957], ["C", "4c", 0.2034, 0.7354, 0.0169], ["C", "4c", 0.2206, 0.2047, 0.4027], ["C", "4c", 0.2184, 0.5884, 0.383], ["C", "4c", 0.2224, 0.624, 0.0213], ["H", "4c", 0.0009, 0.5474, 0.803], ["H", "4c", 0.0313, 0.7446, 0.2043], ["H", "4c", 0.0481, 0.9418, 0.6094], ["H", "4c", 0.0594, 0.3565, 0.1839], ["H", "4c", 0.0635, 0.5527, 0.4421], ["H", "4c", 0.0988, 0.8639, 0.9345], ["H", "4c", 0.1228, 0.135, 0.654], ["H", "4c", 0.1179, 0.6562, 0.6315], ["H", "4c", 0.1593, 0.8667, 0.4607], ["H", "4c", 0.1618, 0.4704, 0.9475], ["H", "4c", 0.1954, 0.5425, 0.3005], ["H", "4c", 0.2448, 0.266, 0.232], ["H", "4c", 0.2397, 0.2871, 0.9219], ["S", "4c", 0.1238, 0.9985, 0.1723]], "relaxed_in": "r²SCAN+rVV10", "starting_structure": "a measured one from the Crystallography Open Database"}, "ground_state": {"method": "r²SCAN+rVV10", "program": "dft", "energy_above_hull_meV_per_atom": 275, "magnetic_order": "none"}, "notes_on_the_results": {"notes": ["By Löwdin's projections, S's p orbital along the axis of Vzz holds 0.94 electrons, and the two across it 1.49 each on average. These counts move charge from anions to cations, so they compare only between sites with like neighbours, and to about 0.03 electron. In our tests such counts followed large changes of a gradient, but not always those of about 10%.", "Where the asymmetry is near 1, Vzz's sign and axis say little."]}, "run_times": {"this_property": ["r²SCAN+rVV10 single point with electric field gradients (76 atoms, 50 k-points): 26 s on 16 vCPUs (AMD EPYC).", "r²SCAN+rVV10 single point (76 atoms, 50 k-points): 43 s on 16 vCPUs (AMD EPYC).", "Together these used 18 vCPU-minutes."]}}